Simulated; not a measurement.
{"formula": "La3Co2Sn3", "space_group": "C2/m", "property": "relaxed structure and formation energy", "method": {"name": "r²SCAN", "program": "dft", "known_error": "On magnetic metals in our tests, it missed measured formation enthalpies by 0.08 eV per atom and volumes by 2% on average. Its competing phases and elements may have used any of our builds. Put on one zero, their energies agreed within 0.13 meV per atom in nine of ten, but about one magnetic run in fifty ended in another state."}, "notes": ["A learned potential took the relaxation's first steps, and DFT finished it. No distortion of lower symmetry was looked for, except any that an order of spins or orbitals brings, so the crystal may be unstable against one.", "The values with spin–orbit coupling rest on a further run, with no atom moved and the spins started along c. All the others leave it out.", "The hull is built from a list of measured and predicted phases of these elements, in the same method. Most of those were relaxed by a learned potential and then loosely by DFT, which in a few left the potential's cell as it was.", "In our tests the cohesive energies of 22 transition metals missed by 0.4 eV per atom on average, and a compound carries its elements' errors in proportion.", "The states at the Fermi level are averaged over about 0.1 eV.", "A label such as La1 counts that element's sites, in the structure's order.", "The formation energy is relative to double hcp La, ferromagnetic fcc Co (lower in r²SCAN than its usual form) and grey Sn.", "Our list of phases has no other structure of this formula, so none was compared.", "r²SCAN puts the magnetic metals Cr, Fe and Co too low in energy beside many of their compounds, so one that has been made can seem unstable, most of all where that element is among its competing phases. In our tests, the formation energies of CoSb, Co₂P, Zr₂Co, HfCo₂, FeGe, FeSi and Cr₃Si lay about 0.1 to 0.2 eV per atom above measured ones, but those of Pt's alloys with Cr or Fe (CrPt₃, FePt, FePt₃ and Fe₃Pt) lay about as far below. r²SCAN puts grey tin, the reference for Sn, about 0.1 eV per atom too far below white tin, the metal (against the real difference in Mehl et al., arXiv:2010.07168). So a metal's formation energy can be about 0.1 eV too high for each Sn atom, as our fit to measured intermetallics also finds, with a wide scatter. That changes its energy above the hull only where elemental Sn is a competing phase."], "caution": "Some of these results are doubtful; see the notes after them.", "structure": {"cell": {"a": 17.08, "b": 4.573, "c": 5.138, "beta": 98.53}, "sites": [["La", "2a", 0, 0, 0], ["La", "4i", 0.1685, 0, 0.578], ["Co", "4i", 0.2131, 0, 0.1], ["Sn", "2d", 0, 0.5, 0.5], ["Sn", "4i", 0.3548, 0, 0.9479]], "relaxed_in": "r²SCAN", "before_relaxation": {"source": "a calculated one from the Alexandria database", "space_group": "C2/m", "cell": {"a": 17.039, "b": 4.591, "c": 5.133, "beta": 98.83}, "sites": [["La", "2a", 0, 0, 0], ["La", "4i", 0.1683, 0, 0.581], ["Co", "4i", 0.2136, 0, 0.0979], ["Sn", "2d", 0, 0.5, 0.5], ["Sn", "4i", 0.3568, 0, 0.9419]]}}, "values": {"formation_energy_eV_per_atom": -0.53, "energy_above_hull_meV_per_atom": 160, "cohesive_energy_eV_per_atom": 4.41, "band_gap_eV": 0.0, "states_at_fermi_level_per_eV_per_atom": 0.49, "unenhanced_sommerfeld_coefficient_mJ_per_K2_per_mol_of_atoms": 1.15, "density_g_per_cm3": 7.45, "volume_Å3_per_atom": 24.8, "magnetic_order": "antiferromagnetic", "kind_of_order_is_decided_in_this_method": false, "net_moment_μB_per_formula_unit": 0.0, "formation_energy_with_spin_orbit_eV_per_atom": -0.532, "band_gap_with_spin_orbit_eV": 0.0, "states_at_fermi_level_with_spin_orbit_per_eV_per_atom": 0.5, "dimensions_of_bonding": 3, "is_polar": false, "nearest_neighbours_Å": {"Co–Sn": 2.56, "La–Co": 2.68, "La–Sn": 3.35}, "neighbours": {"La1": "8 Sn (4 at 3.35 and 4 at 3.44 Å), 2 Co at 3.60 Å and 4 La (2 at 3.82 and 2 at 3.85 Å)", "La2": "4 Co (2 at 2.68 and 2 at 3.33 Å, the nearest two 147° apart), 7 Sn at 3.41 to 3.65 Å and 4 La (2 at 3.78, 1 at 3.82 and 1 at 3.85 Å)", "Co": "3 Sn (2 at 2.56 and 1 at 2.65 Å), 5 La (2 at 2.68, 2 at 3.33 and 1 at 3.60 Å) and 2 Co at 2.87 Å", "Sn1": "8 La (4 at 3.44 and 4 at 3.65 Å) and 4 Sn (2 at 3.48 and 2 at 3.62 Å) [cuboctahedron]", "Sn2": "3 Co (2 at 2.56 and 1 at 2.65 Å), 7 La at 3.35 to 3.52 Å and 2 Sn at 3.48 and 3.62 Å"}, "lowest_mixture_of_other_formulas": [{"formula": "LaSn", "space_group": "Cmcm", "share_of_atoms": 0.75, "formation_energy_eV_per_atom": -0.919, "structure_is_from": "the Materials Project"}, {"formula": "Co", "share_of_atoms": 0.25}], "energy_above_that_mixture_meV_per_atom": 160}, "notes_on_the_results": {"notes": ["The magnetic order is undecided, since the lowest states are too close to rank with confidence. DFT often gives a metal weak moments that the real one lacks, so this one's may not be real."]}, "run_times": {"relaxation_and_ground_state": ["The learned potential PET-OMat, first guess at the structure, which DFT may not use (8 atoms): 12 s on 4 vCPUs (AMD EPYC).", "r²SCAN single point, 2 runs (8 atoms): 18 s (240 k-points, light settings) and 20 s (60 k-points, spin-polarised) on 4 vCPUs (AMD EPYC).", "r²SCAN single point, 17 runs (spin-polarised): from 10 s (8 atoms, 240 k-points, light settings) to 45 s (16 atoms, 240 k-points) on 16 vCPUs (AMD EPYC), summing to 7.0 min.", "r²SCAN relaxation, 2 runs (spin-polarised): 38 s (8 atoms, 192 k-points, 8 steps) and 2.6 min (16 atoms, 240 k-points, 6 steps) on 16 vCPUs (AMD EPYC).", "r²SCAN single point with band energies (16 atoms, 240 k-points, bands at 191 k-points, spin-polarised): 83 s on 16 vCPUs (AMD EPYC).", "r²SCAN single point with density of states (16 atoms, 50 k-points, 400-point k-mesh for the density of states, spin-polarised): 57 s on 16 vCPUs (AMD EPYC).", "r²SCAN+SOC single point with density of states (16 atoms, 50 k-points, 400-point k-mesh for the density of states): 2.6 min on 16 vCPUs (AMD EPYC).", "Together these used 4.1 vCPU-hours."]}}